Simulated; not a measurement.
{"formula": "TiNbO4", "space_group": "I4_1md", "property": "dielectric response", "method": {"name": "PBEsol+U (U = 4 eV on Ti) perturbation theory, at 0 K, in its magnetic order and averaged over that order's domains", "program": "dft", "known_error": "In our tests of PBEsol on magnetic insulators, nearly all with a U, the electronic permittivity was typically 17% above the measured one (17 crystals, whose mean errors ran from 5 to 40%), and the static one typically 15% off, mostly too high, and at worst by about 43% (19, many measured at room temperature)."}, "notes": ["The indices and the reflectance, at normal incidence, hold well below the gap and above the vibrations, and the polarisability is by Clausius and Mossotti's relation. A single permittivity is a mean over directions, and the single index and the reflectance follow from the mean electronic permittivity. The principal indices are listed lowest first, and the birefringence is their spread.", "Tensors have x along a and y in the plane of a and b, and a Born tensor is that of the atom at its site's listed position, with a row for each direction of the field. An element's sites are numbered in the structure's order.", "The listed frequencies are harmonic, at Γ and transverse, with each degenerate set given once. Stability away from Γ wasn't calculated.", "The static permittivity is for a cell that keeps its shape, so it leaves out any part from a piezoelectric strain.", "The remaining notes are on the crystal's structure and ground state.", "r²SCAN+U can choose the wrong magnetic order, or give one to a crystal that really has none.", "A U can give moments to a compound with one d electron that really has none, as it does the metal SrVO₃, and VO₂, whose ions really pair."], "values": {"static_permittivity": 115, "electronic_permittivity": 6.16, "ionic_permittivity": 109, "refractive_index": 2.48, "principal_refractive_indices": [2.454, 2.454, 2.537], "birefringence": 0.083, "reflectance_below_the_gap": 0.181, "electronic_polarisability_Å3_per_formula_unit": 10.4, "static_permittivity_tensor": [[159, 0, 0], [0, 159, 0], [0, 0, 28.6]], "electronic_permittivity_tensor": [[6.02, 0, 0], [0, 6.02, 0], [0, 0, 6.44]], "born_charges_e": [{"site": "Ti", "mean": 4.04, "tensor": [[5.64, 0, 0], [0, 2.5, 0], [0, 0, 3.99]]}, {"site": "Nb", "mean": 7.61, "tensor": [[8.01, 0, 0], [0, 7.21, 0], [0, 0, 7.62]]}, {"site": "O1", "mean": -3.18, "tensor": [[-1.36, 0, 0], [0, -5.03, -0.9], [0, -0.33, -3.16]]}, {"site": "O2", "mean": -2.65, "tensor": [[-1.25, 0, 0], [0, -4.05, 0.97], [0, 0.27, -2.64]]}], "infrared_active_frequencies_cm-1": [84, 153, 224, 259, 312, 336, 346, 413, 425, 450, 461, 557, 578, 726], "permittivity_that_each_adds": [84.0, 12.0, 0.04, 1.43, 7.3, 0.64, 0.0, 0.02, 0.93, 0.52, 1.25, 0.01, 0.91, 0.05], "other_optical_frequencies_cm-1": [127, 152, 237, 253, 329, 387, 421, 486, 632, 809], "highest_polar_longitudinal_frequency_cm-1": 793}, "structure": {"cell": {"a": 6.679, "c": 6.141}, "sites": [["Ti", "4a", 0, 0, 0], ["Nb", "4a", 0, 0, 0.4875], ["O", "8b", 0, 0.1983, 0.7401], ["O", "8b", 0, 0.203, 0.2629]], "relaxed_in": "r²SCAN+U (U = 1.4 eV on Ti)", "starting_structure": "a guess, made by putting other elements into another crystal's structure, and relaxing or resizing it with learned potentials"}, "ground_state": {"method": "r²SCAN+U", "program": "dft", "energy_above_hull_meV_per_atom": 0, "magnetic_order": "antiferromagnetic"}, "notes_on_the_results": {"notes": ["Perturbation theory here doesn't take r²SCAN+U with spin, so the crystal was relaxed again in PBEsol+U, with a U of 4 eV on Ti. These results are for that crystal, and the structure that is given is the one from which it began. The new cell is 0.2% larger, and its gap on the k-mesh is 1.54 eV.", "Of the 109 that the ions add to the mean permittivity, 84.0 comes from the vibration at 84 cm⁻¹ (kinetic energy 43% Nb, 35% O and 22% Ti) and 12.0 from that at 153 cm⁻¹ (70% O and 22% Nb). The polar vibrations' mean frequency, weighted by what each adds and taken over inverse squares, is 94 cm⁻¹.", "The lowest optical vibration's kinetic energy is 43% Nb, 35% O and 22% Ti, and the highest one's 100% O."]}, "run_times": {"this_property": ["PBEsol+U single point, 4 runs (24 atoms, spin-polarised): from 5 s (18 k-points, light settings) to 25 s (32 k-points) on 4 vCPUs (AMD EPYC), summing to 55 s.", "PBEsol+U single point (24 atoms, 128 k-points, spin-polarised): 35 s on 16 vCPUs (Intel Xeon).", "PBEsol+U search for the lowest filling of the orbitals, 2 runs (24 atoms, 16 k-points, spin-polarised, light settings): 4 to 36 s each on 4 vCPUs (AMD EPYC).", "PBEsol+U relaxation (24 atoms, 32 k-points, spin-polarised, 7 steps): 71 s on 16 vCPUs (Intel Xeon).", "PBEsol+U single point with band energies, 2 runs (24 atoms, 128 k-points, spin-polarised): 54 s (bands at 22 k-points) and 81 s (bands at 76 k-points) on 16 vCPUs (Intel Xeon).", "PBEsol+U DFPT Γ-point phonons, permittivity and Born charges with their ground state (24 atoms, 63 k-points, 256-point k-mesh for the field's response in a reduced basis, spin-polarised): 23 min on 32 vCPUs (AMD EPYC).", "Together these used 13 vCPU-hours."]}}